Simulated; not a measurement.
{"step": "Si(CH3)(N(C(CH3)(NCH3))(CH3))* → SiN(C(CH3)(NCH3))(CH3)* + CH3*", "face": "Co(0001)", "about": "Part of a network of reactions for the thermal atomic layer deposition of Co on itself. The slab was cut from the crystal at rev-vdW-DF2's lattice (a = 2.478, c = 4.003 Å), and is 6.0 Å thick, with its lowest 50% of atoms held. It's a magnet in rev-vdW-DF2, with up to 1.7 μB on an atom, and the learned potentials that proposed its structures take no spin. In rev-vdW-DF2's tests of this slab with Cl, CO and an adatom, a finer k-mesh than the energies' moved an energy of adsorption by up to 0.02 eV (1.2%), a wider cell (where the site was the same) by 0.01 eV (0.7%), and more held layers by 0.02 eV (0.9%), where the percentages are of those energies' mean size. r²SCAN+rVV10 makes the clean slab a stronger magnet than rev-vdW-DF2 does (1.80 μB an atom against 1.67), and can stand apart on it: counted from CH₄ and H₂, it puts a C atom 0.67 eV higher, against at most 0.13 on the pure metals without spin.", "method": "Plane-wave PAW DFT in our DFT code. rev-vdW-DF2 made the structures and vibrations, from starts that learned potentials proposed, and r²SCAN+rVV10, optB88-vdW and RPBE are single points on those structures. optB88-vdW is close kin to rev-vdW-DF2, so their agreement shows little, and RPBE has no dispersion, so it binds large fragments too weakly. A star marks what is adsorbed. Each fragment is alone in its cell on a clean face, where a film that grows is crowded and rough. Energies are electronic, with no zero-point energy unless they say so. The slab is Co64, with its lowest 32 atoms held, in a cell of 0.85 nm² by 25 Å, with a dipole correction. Its k-mesh is 2×2 shifted for structures and 3×3 shifted for energies, which are extrapolated from a Gaussian smearing of 0.2 eV. Each energy had a search for lower electronic states. rev-vdW-DF2's also tested for a magnet, and the other methods have spin only where it found one. Wavenumbers are with the slab held still, so by the reduced mass the stretch of a bond to one of its atoms is too low, by up to about half where that atom is much the lighter. Reactants and products are each at their lowest found, and apart, from runs that aren't among those timed here. Atoms count as bonded within 1.22 times the sum of their covalent radii plus 0.1 Å, and hollows of different stacking aren't told apart.", "search": "The learned potential PET-MAD began 18 scans and 40 guesses with the bonds half made, and refined the lowest, which it also tried at 24 other places. Another learned potential climbed from 32 copies of the lowest tops. DFT tried 3 of the lowest paths, and a lower one may exist. Moves between sites and conformers are taken to be faster than the step. One calculator jumped between all these structures, which is the likely cause of any warning on its trajectory's energy.", "known_errors": ["Against 15 barriers of small molecules on Ru, Rh, Ir and NiAl, derived from measurements (three are those of functionals that match molecular beams, one of them RPBE), the mean absolute error was 0.41 eV (46% of the mean size) in rev-vdW-DF2, 0.50 (55%) in r²SCAN+rVV10, 0.35 (39%) in optB88-vdW and 0.16 (18%) in RPBE. On average rev-vdW-DF2 put the 7 from the gas 0.56 eV (77%) too low, the 5 splittings on the surface 0.29 eV (31%) too low and the 3 recombinations 0.28 eV (22%) too high. In rev-vdW-DF2, 29 differences between them of over 0.2 eV (0.87 on average) were 58% off, and 86% had the right sign. So rev-vdW-DF2 missed our pass mark (0.2 eV and 25%, with differences under 50% off and 85% right in sign). RPBE met it. Trends between faces are barely tested. No measured case had a halogen, a precursor or a large ligand, or was on Mo or a silicide.", "A random 162 steps were searched again on PET-MAD alone, about three times as hard and from another seed. In rev-vdW-DF2 its top was over 0.1 eV lower (about 14% of a typical barrier) in 24, and that much higher in 11. Only 10 of the lower ones were converged saddles that lead to the products, and those were at most 0.5 eV lower.", "As a test of the program alone, VASP made r²SCAN+rVV10 single points on the same structures for 1099 steps of smaller fragments without spin. Its barriers differed from our DFT code's by a mean 0.004 eV (0.6% of their mean size), and by at most 0.03."], "outcome": "The top is a saddle that was converged on DFT's forces, with a negative curvature along its mode. DFT relaxations from its two sides gave the structures before and after it. Those could stop at 0.05 eV/Å, so either may be a shelf and no true minimum.", "top_above_the_reactants_eV": {"rev-vdW-DF2": 1.25, "r²SCAN+rVV10": 1.26, "optB88-vdW": 1.29, "RPBE": 1.22, "range": "0.07 eV, 6% of their mean size (0.04 eV without RPBE)"}, "reaction_energy_eV": {"rev-vdW-DF2": 0.43, "r²SCAN+rVV10": 0.26, "optB88-vdW": 0.51, "RPBE": 0.22, "range": "0.29 eV, 82% of their mean size (0.25 eV without RPBE)", "signs": "agree"}, "rates": {"about": "By transition-state theory, at kT/h over the highest in free energy of the top and the two sides, with no tunnelling, diffusion or count of equivalent paths. Where two fragments meet, a constant is per site, and is to be multiplied by both coverages. The adsorbate's atoms vibrate harmonically on a rigid slab, with imaginary modes and those under 50 cm⁻¹ raised to that, which understates the entropy of what is loosely bound.", "°C": [200, 300, 400], "forward": {"rev-vdW-DF2_zero_point_change_to_the_top_eV": -0.05, "rev-vdW-DF2_prefactor_over_the_top_at_300_°C_per_s": "9.9e+12", "log10_rate_constant_per_s": {"rev-vdW-DF2": [0.2, 2.4, 4.0], "r²SCAN+rVV10": [0.1, 2.4, 4.0], "optB88-vdW": [-0.3, 2.1, 3.7], "RPBE": [0.6, 2.8, 4.3], "range": [0.9, 0.7, 0.6], "range_without_RPBE": [0.5, 0.3, 0.3]}}, "backward": {"rev-vdW-DF2_zero_point_change_to_the_top_eV": 0.01, "rev-vdW-DF2_prefactor_over_the_top_at_300_°C_per_s": "5.1e+12", "log10_rate_constant_per_s": {"rev-vdW-DF2": [3.8, 5.4, 6.5], "r²SCAN+rVV10": [1.9, 3.8, 5.2], "optB88-vdW": [4.3, 5.7, 6.8], "RPBE": [2.0, 3.8, 5.2], "range": [2.4, 1.9, 1.6], "range_without_RPBE": [2.4, 1.9, 1.6]}}}, "in_rev-vdW-DF2": {"apart": {"Si(CH3)(N(C(CH3)(NCH3))(CH3))*": "N to 1 Co (×2); Si to 3 Co", "CH3*": "C to 3 Co", "SiN(C(CH3)(NCH3))(CH3)*": "N to 1 Co; Si to 4 Co"}, "along_the_path": {"before": {"eV_against_the_top_on_the_structures_mesh": -1.25, "parting_Si16–C17_Å": 1.89, "bonded": "N to 1 Co (×2); Si to 3 Co"}, "top": {"eV_against_the_top_on_the_structures_mesh": 0.0, "parting_Si16–C17_Å": 2.29, "bonded": "N to 1 Co; Si to 3 Co; C to 1 Co"}, "after": {"eV_against_the_top_on_the_structures_mesh": -0.39, "parting_Si16–C17_Å": 3.39, "bonded": "N to 1 Co; Si to 3 Co; C to 3 Co"}}, "at_the_top": {"bonds_to_the_slab_Å": {"N5–Co(s)": [2.1], "Si16–Co(s)": [2.15, 2.22, 2.23], "C17–Co(s)": [2.15]}, "own_bonds_Å": {"C1–N5": 1.47, "N5–C6": 1.32, "C6–C7": 1.51, "C6–N11": 1.37, "N11–C12": 1.47, "N11–Si16": 1.78, "Si16–C17": 2.29}, "bader_charge_e": 0.09, "bader_charges_e": {"C1": 0.31, "N5": -1.1, "C6": 1.01, "C7": 0.01, "N11": -1.43, "C12": 0.33, "Si16": 1.21, "C17": -0.39}, "work_function_eV": {"clean": 5.21, "with_it": 3.15}, "d_band_centre_of_the_bonded_atoms_when_clean_eV": -1.39, "moment_of_the_cell_μB": {"clean": 106.89, "with_it": 105.14}, "largest_move_of_a_slab_atom_Å": 0.32, "wavenumbers_cm-1": "181i 45 61 75 80 116 145 151 175 194 196 210 229 250 263 320 354 360 436 479 528 555 651 674 685 833 963 1001 1023 1069 1094 1096 1123 1172 1199 1320 1333 1353 1366 1393 1402 1415 1421 1427 1445 1451 1465 1517 2672 2841 2863 2909 2920 2947 2956 2981 2994 3001 3025 3064", "structure_Å": "C1 0.00 0.00 2.86; H2 0.76 0.54 2.27; H3 0.18 0.25 3.92; H4 0.18 -1.08 2.70; N5 -1.33 0.41 2.40; C6 -2.29 0.37 3.30; C7 -2.15 -0.37 4.60; H8 -1.90 0.32 5.43; H9 -1.37 -1.13 4.54; H10 -3.09 -0.87 4.87; N11 -3.49 1.01 3.08; C12 -4.65 0.76 3.93; H13 -4.47 1.06 4.97; H14 -4.96 -0.30 3.90; H15 -5.49 1.35 3.54; Si16 -3.78 1.96 1.61; C17 -2.17 3.53 2.10; H18 -1.33 2.98 2.55; H19 -1.85 4.59 1.93; H20 -2.94 3.69 2.89; Co(s) -1.45 0.61 0.32; Co(s) -3.91 0.54 -0.10; Co(s) -5.16 2.77 0.07; Co(s) -2.55 2.88 0.09"}}, "run_times": ["a search for a fragment's poses with the learned potential PET-MAD (84 atoms): 993 s on 16 vCPUs (Intel Xeon).", "a search for a step's saddles with the learned potential PET-MAD (84 atoms): 1,216 s on 16 vCPUs (AMD EPYC).", "rev-vdW-DF2 search for a saddle and its ends in our DFT code, with the learned potential PET-MAD choosing the steps, 2 runs (84 atoms): 928 to 1,394 s each on 16 vCPUs (AMD EPYC).", "rev-vdW-DF2 relaxation of a slab in our DFT code (64 atoms): 82 s on 16 vCPUs (Intel Xeon).", "rev-vdW-DF2 single point on a slab in our DFT code, with a search for lower electronic states, 3 runs (64 to 84 atoms): 125 to 431 s each on 16 vCPUs (AMD EPYC, Intel Xeon).", "r²SCAN+rVV10 single point on a slab in our DFT code, with a search for lower electronic states, 2 runs (64 to 84 atoms): 301 to 379 s each on 16 vCPUs (AMD EPYC).", "optB88-vdW single point on a slab in our DFT code, with a search for lower electronic states, 2 runs (64 to 84 atoms): 136 to 270 s each on 16 vCPUs (AMD EPYC, Intel Xeon).", "RPBE single point on a slab in our DFT code, with a search for lower electronic states, 2 runs (64 to 84 atoms): 103 to 523 s each on 16 vCPUs (AMD EPYC, Intel Xeon).", "searches for saddles and their ends with a learned potential, and not DFT (84 atoms): 24 s on one shared H100.", "rev-vdW-DF2 force constants of an adsorbate by finite differences in our DFT code, 4 runs (84 atoms): 1,093 to 1,445 s each on 16 vCPUs (Intel Xeon)."]}